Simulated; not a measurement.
{"formula": "LaIr5P2", "space_group": "Immm", "property": "optical response and colour of a metal", "method": {"name": "r²SCAN", "program": "dft", "known_error": "In our tests on 21 metals, its reflectance near 633 nm missed the measured one by 4 percentage points in the median, but by 19 to 28 in copper, TiN and AuAl₂, and in an earlier test by 38 in VN."}, "notes": ["The spectrum is that of independent particles, without local fields or spin–orbit coupling. The free electrons' damping isn't calculated, but taken as 0.1 eV. The transitions between bands are smeared by 0.1 eV, and their lifetimes, which would smooth peaks and dips, are left out.", "A reflectance is a flat surface's at normal incidence, and the colour is that of its mirror reflection in daylight. They and ε are means over polarisations. The film is free-standing and has that mean ε, and the sunlight is AM1.5G. The sphere is far smaller than the wavelength, and a value for a range is a mean over photon energy.", "r²SCAN misplaces the f levels of La, so the transitions from or to them are unreliable.", "The lowest plasmon is taken as the first energy at which ε₁ rises through zero with an ε₂ under 2, or under 5 if that zero is sharp. The strongest peak of energy loss can lie far higher. Over 8 eV ε₁ often grazes zero, so the plasmon can be many eV wide, and another zero could have counted. Its energy hasn't been tested against measurement."], "structure": {"cell": {"a": 3.978, "b": 6.832, "c": 9.378}, "sites": [["La", "2a", 0, 0, 0], ["Ir", "2d", 0.5, 0, 0.5], ["Ir", "8l", 0, 0.2029, 0.3515], ["P", "4j", 0.5, 0, 0.2557]], "relaxed_in": "r²SCAN", "starting_structure": "a calculated one from the Alexandria database"}, "values": {"unscreened_plasma_energy_of_free_electrons_eV": 3.63, "least_unscreened_plasma_energy_over_polarisations_eV": 2.68, "polarisation_of_plasmon_and_onset": "along a", "lowest_plasmon_eV": 16.01, "interband_onset_eV": null, "reflectance_percent": {"450 nm": 48, "550 nm": 54, "633 nm": 57, "650 nm": 56}, "permittivity_at_633_nm": {"ε1": 7.6, "ε2": 29}, "interband_ε2": {"0.5 eV": 41, "0.75 eV": 21, "1 eV": 20, "1.25 eV": 23, "1.5 eV": 24, "2 eV": 29, "3 eV": 18, "5 eV": 9.6}, "colour_CIELAB": {"L*": 79, "a*": 1, "b*": 6, "C*": 6}, "sunlight_absorbed_by_an_opaque_piece_percent": 46, "daylight_through_a_10_nm_film_percent": 19, "width_of_hyperbolic_range_eV": 0.0, "absorption_of_a_small_sphere_in_water_um2_per_um3": {"400 to 700 nm": 11, "700 to 1350 nm": 4.3}, "mean_interband_ε2_from_800_to_2500_nm": 23}, "ground_state": {"method": "r²SCAN", "program": "dft", "energy_above_hull_meV_per_atom": 0, "magnetic_order": "none"}, "notes_on_the_results": {"notes": ["The free electrons' plasma energy is 3.63 eV (4.5 along a, 2.7 along b and 3.5 along c). The plasmon is given for light polarised along a, where the crystal conducts best. That polarisation's ε₁ first rises through zero at 0.91 eV, but with an ε₂ of 17 that is too damped to count as a plasmon. The lowest zero that is sharp, or has little loss, is the plasmon at 16.01 eV.", "Up to 8 eV, the mean ε₂ of the transitions between bands has a local peak of 28 at 1.8 eV. For light polarised along a, the ε₂ of the transitions between bands is already over 1 at 0.3 eV, the lowest energy that is looked at, so no onset is given. A clear window, in which it stays under 1 just above the plasmon, is looked for only where the plasmon lies under 5 eV.", "At 633 nm, by axis, ε is 9.4 + 26i along a, −0.53 + 33i along b and 14 + 28i along c. Depending on the polarisation, it reflects 54% along a, 61% along b and 54% along c, a contrast of 8 points by the unrounded values.", "The absorption of a small sphere of it in water has no strong, clear peak between 0.5 and 5 eV, but rises to 47 μm² per μm³ by 5 eV. The sphere's plasmon needs ε₁ near −3.5 and a small ε₂.", "From 6.32 eV to 8 eV, the highest that is looked at, ε₁ is negative for one polarisation and positive for another, and that is the widest of several such stretches. But to count as hyperbolic it has to be larger in size than ε₂ in both, and no such range is 0.05 eV wide. Within that stretch it comes nearest at 6.66 eV, where ε is −1.0 + 8.2i along a, −0.32 + 9.8i along b and 0.97 + 7.8i along c."]}, "run_times": {"this_property": ["r²SCAN single point with independent-particle optics (8 atoms, 540 k-points, 76 empty bands): 34 min on 4 vCPUs (AMD EPYC)."]}}